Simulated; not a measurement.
{"formula": "C10H8CdClN3O2", "space_group": "P-1", "property": "spin–orbit splittings at the band edges", "method": {"name": "r²SCAN with spin–orbit coupling", "program": "dft", "known_error": "In our tests on 11 semiconductors with no atom heavier than tellurium, r²SCAN's split-off energies were typically 5% under the measured ones (in Carrier and Wei, arXiv:cond-mat/0403409), while its gaps are usually too narrow, and its spin splittings have had only one test against measurement (Sakano et al., arXiv:1205.3005)."}, "notes": ["The bands, and so the gap, were made self-consistent with spin–orbit coupling, with no atom moved.", "The crystal has an inversion, which with time reversal keeps every level twofold, so no band's spins are split.", "Coordinates of k are in the reciprocal axes of the conventional cell.", "The remaining notes are on the crystal's structure and ground state.", "The gap in r²SCAN+rVV10 is typically 20 to 30% too narrow, by our tests."], "structure": {"cell": {"a": 7.847, "b": 8.47, "c": 9.023, "alpha": 88.19, "beta": 75.82, "gamma": 70.32}, "sites": [["Cd", "2i", 0.0569, 0.303, 0.3754], ["C", "2i", 0.0629, 0.2761, 0.0224], ["C", "2i", 0.0916, 0.7772, 0.8968], ["C", "2i", 0.1116, 0.2773, 0.8635], ["C", "2i", 0.2139, 0.8344, 0.9524], ["C", "2i", 0.2431, 0.0111, 0.4802], ["C", "2i", 0.2633, 0.3249, 0.7933], ["C", "2i", 0.3024, 0.3692, 0.0404], ["C", "2i", 0.3309, 0.8672, 0.8231], ["C", "2i", 0.3527, 0.849, 0.5417], ["C", "2i", 0.362, 0.3708, 0.8827], ["O", "2i", 0.0968, 0.111, 0.5654], ["O", "2i", 0.3108, 0.0371, 0.344], ["N", "2i", 0.1328, 0.7751, 0.7437], ["N", "2i", 0.1569, 0.323, 0.1091], ["N", "2i", 0.2783, 0.829, 0.701], ["H", "2i", 0.0346, 0.2395, 0.7953], ["H", "2i", 0.2162, 0.8519, 0.0698], ["H", "2i", 0.3017, 0.3289, 0.6699], ["H", "2i", 0.3568, 0.7424, 0.4741], ["H", "2i", 0.3715, 0.4067, 0.1164], ["H", "2i", 0.4458, 0.9143, 0.8064], ["H", "2i", 0.4816, 0.4081, 0.831], ["H", "2i", 0.4956, 0.8457, 0.5284], ["Cl", "2i", 0.2373, 0.4932, 0.424]], "relaxed_in": "r²SCAN+rVV10", "starting_structure": "a measured one from the Crystallography Open Database"}, "values": {"r²SCAN_gap_without_the_coupling_eV": 3.03, "r²SCAN_gap_with_the_coupling_eV": 3.03, "valence_top_at": "Γ", "conduction_bottom_at": "zone-boundary point k = (0, 0.5, −0.5)", "valence_spin_splitting_meV": 0, "valence_spin_splitting_coefficient_α_eV_Å": 0, "conduction_spin_splitting_meV": 0, "conduction_spin_splitting_coefficient_α_eV_Å": 0}, "ground_state": {"method": "r²SCAN+rVV10", "program": "dft", "energy_above_hull_meV_per_atom": 212, "magnetic_order": "none"}, "notes_on_the_results": {"notes": ["Without the coupling, neither edge is a threefold level that lies clear of the other bands, so no split-off energy is given."]}, "run_times": {"this_property": ["r²SCAN single point, 2 runs (50 atoms): 8 s (18 k-points) and 23 s (80 k-points) on 16 vCPUs (AMD EPYC).", "r²SCAN single point with band energies, 3 runs (50 atoms, 18 k-points): from 13 s (bands at 30 k-points) to 40 s (bands at 106 k-points) on 16 vCPUs (AMD EPYC), summing to 71 s.", "r²SCAN+SOC single point with band energies (50 atoms, 18 k-points, with a search for the band edges over many further k-points): 38 s on 16 vCPUs (AMD EPYC).", "Together these used 37 vCPU-minutes."]}}